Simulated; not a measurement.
{"formula": "K4RhIr3Se8", "space_group": "R-3m", "property": "electric field gradients and quadrupole couplings", "method": {"name": "r²SCAN", "program": "dft", "known_error": "These runs use's own PAW data, which differ from the ground state's."}, "notes": ["The gradients are for atoms at rest. Vzz is the tensor's principal value of largest size. A coupling is the size of eQVzz/h, for the isotope's tabulated quadrupole moment Q (Stone, IAEA, INDC(NDS)-0833, 2021). A site's number counts its element's sites in the structure's order.", "Spin–orbit coupling is left out, which can move the gradients at and beside Ir. In our tests it moved some heavy elements' by next to nothing, and Bi's in Bi₂Se₃ by over half."], "values": {"sites": {"K1": {"Vzz_1e21_V_per_m2": -1.79, "asymmetry": 0.0, "isotope": "39K", "quadrupole_coupling_size_MHz": 2.61, "highest_NQR_line_MHz": 1.31}, "K2": {"Vzz_1e21_V_per_m2": -1.66, "asymmetry": 0.01, "isotope": "39K", "quadrupole_coupling_size_MHz": 2.42, "highest_NQR_line_MHz": 1.21}, "Rh": {"Vzz_1e21_V_per_m2": 2.39, "asymmetry": 0.0}, "Ir": {"Vzz_1e21_V_per_m2": 8.67, "asymmetry": 0.19, "Vzz_axis": "at 58° to its shortest bond (to Se)", "isotope": "191Ir", "quadrupole_coupling_size_MHz": 171, "highest_NQR_line_MHz": 86.1}, "Se1": {"Vzz_1e21_V_per_m2": -11.9, "asymmetry": 0.0}, "Se2": {"Vzz_1e21_V_per_m2": -10.7, "asymmetry": 0.26}}}, "structure": {"cell": {"a": 7.74, "c": 21.167}, "sites": [["K", "3a", 0, 0, 0], ["K", "9e", 0.5, 0, 0], ["Rh", "3b", 0, 0, 0.5], ["Ir", "9d", 0.5, 0, 0.5], ["Se", "6c", 0, 0, 0.2231], ["Se", "18h", 0.1664, 0.8336, 0.11]], "relaxed_in": "r²SCAN", "starting_structure": "a calculated one from the Alexandria database"}, "ground_state": {"method": "r²SCAN", "program": "dft", "energy_above_hull_meV_per_atom": 4, "magnetic_order": "none"}, "notes_on_the_results": {"notes": ["By Löwdin's projections in the DFT code, Ir's d orbitals hold 7.94 electrons, and dxy + dx²−y² − (dxz + dyz)/2 − dz² is −0.14, with z along the axis of Vzz. These counts move charge from anions to cations, so they compare only between sites with like neighbours, and to about 0.03 electron. A positive imbalance makes Vzz more positive, but uneven p orbitals, which aren't counted, often outweigh it.", "The gradient at Ir is less sure than the known error says.", "The remaining notes are on the crystal's structure and ground state.", "At its size, the gap in r²SCAN is typically 20 to 40% too narrow, by our tests, and can be under half the real one."]}, "run_times": {"this_property": ["r²SCAN single point with electric field gradients (16 atoms, 5×5×5 k-mesh): 78 s on 4 vCPUs (Intel Xeon).", "r²SCAN single point (16 atoms, 5×5×5 k-mesh): 34 s on 4 vCPUs (Intel Xeon).", "Together these used 7.5 vCPU-minutes."]}}